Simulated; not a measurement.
{"formula": "HfPtCuAl", "space_group": "F-43m", "property": "optical response and colour of a metal", "method": {"name": "r²SCAN", "program": "dft", "known_error": "In our tests on 21 metals, its reflectance near 633 nm missed the measured one by 4 percentage points in the median, but by 19 to 28 in copper, TiN and AuAl₂, and in an earlier test by 38 in VN."}, "notes": ["The spectrum is that of independent particles, without local fields or spin–orbit coupling. The free electrons' damping isn't calculated, but taken as 0.1 eV. The transitions between bands are smeared by 0.1 eV, and their lifetimes, which would smooth peaks and dips, are left out.", "A reflectance is a flat surface's at normal incidence, and the colour is that of its mirror reflection in daylight. They and ε are means over polarisations. The film is free-standing and has that mean ε, and the sunlight is AM1.5G. The sphere is far smaller than the wavelength, and a value for a range is a mean over photon energy. The dip is the lowest clear local minimum from 390 to 750 nm, and its place is only rough.", "r²SCAN puts the filled d bands of Cu too high, so any transitions from them begin too low, in a true metal by some tenths of an eV.", "The lowest plasmon is taken as the first energy at which ε₁ rises through zero with an ε₂ under 2, or under 5 if that zero is sharp. The strongest peak of energy loss can lie far higher. Over 8 eV ε₁ often grazes zero, so the plasmon can be many eV wide, and another zero could have counted. Its energy hasn't been tested against measurement."], "structure": {"cell": {"a": 6.298}, "sites": [["Hf", "4a", 0, 0, 0], ["Pt", "4c", 0.25, 0.25, 0.25], ["Cu", "4d", 0.75, 0.75, 0.75], ["Al", "4b", 0.5, 0.5, 0.5]], "relaxed_in": "r²SCAN", "starting_structure": "a calculated one from the Open Quantum Materials Database"}, "values": {"unscreened_plasma_energy_of_free_electrons_eV": 3.3, "lowest_plasmon_eV": 15.64, "interband_onset_eV": 0.81, "reflectance_percent": {"450 nm": 39, "550 nm": 41, "633 nm": 56, "650 nm": 58}, "permittivity_at_633_nm": {"ε1": -3.9, "ε2": 17}, "dip_in_reflectance": {"wavelength_nm": 460, "reflectance_percent": 38}, "interband_ε2": {"0.5 eV": 0.09, "0.75 eV": 0.19, "1 eV": 15, "1.25 eV": 41, "1.5 eV": 37, "2 eV": 16, "3 eV": 15, "5 eV": 12}, "plasmonic_quality_−ε1/ε2_at_633_nm": 0.22, "colour_CIELAB": {"L*": 72, "a*": 10, "b*": 5, "C*": 11}, "sunlight_absorbed_by_an_opaque_piece_percent": 49, "daylight_through_a_10_nm_film_percent": 34, "absorption_of_a_small_sphere_in_water_um2_per_um3": {"400 to 700 nm": 14, "700 to 1350 nm": 3.0}, "mean_interband_ε2_from_800_to_2500_nm": 19}, "ground_state": {"method": "r²SCAN", "program": "dft", "energy_above_hull_meV_per_atom": 47, "magnetic_order": "none"}, "notes_on_the_results": {"notes": ["The mean ε₁ first rises through zero at 0.58 eV, but with an ε₂ of 5.5 that is too damped to count as a plasmon. The lowest zero that is sharp, or has little loss, is the plasmon at 15.64 eV.", "Up to 8 eV, the mean ε₂ of the transitions between bands has local peaks of 46 at 1.4 eV and 15 at 3.0 eV. It first reaches 1 at 0.81 eV. A clear window, in which it stays under 1 just above the plasmon, is looked for only where the plasmon lies under 5 eV.", "Between 0.5 and 5 eV, a small sphere of it in water absorbs with its most prominent peak at 0.56 eV, where its cross-section for each volume is 9.7 μm² per μm³ and ε is −2.7 + 6.1i. By 5 eV that cross-section has risen further, to 36. The sphere's plasmon needs ε₁ near −3.5 and a small ε₂."]}, "run_times": {"this_property": ["r²SCAN single point with independent-particle optics (4 atoms, 1,024 k-points, 64 bands, k·p interpolation between the k-points): 27 s on 4 vCPUs (AMD EPYC)."]}}